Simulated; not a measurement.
{"formula": "Ca2Zn6Ga", "space_group": "P-3m1", "property": "surface energy and work function", "of": {"face": "(1 0 -1 1)", "termination": "Ca, with Zn at 0.86 Å beneath it as cut"}, "method": {"name": "r²SCAN on a slab", "program": "dft", "known_error": "In our r²SCAN tests, work functions were 0.2 eV too low on average and up to 0.7 (37 faces of 16 crystals), and five elements' mean surface energies within 21% of measurement; compounds' are untested."}, "notes": ["The surface stress is rough: in our test on one face of a metal, it went from 0.8 to 1.9 N/m with the mesh and the thickness.", "The cut isn't flat, but goes round some atoms.", "The cut breaks 23.0 Ca–Zn (3.08 to 3.27 Å), 13.8 Zn–Zn (2.55 to 2.96 Å), 9.2 Ca–Ca (3.62 Å), 9.2 Ca–Ga (3.34 Å) and 4.6 Zn–Ga (2.69 Å) bonds per nm², for the two new faces together.", "The slab is bare and stoichiometric. A learned potential (PET-OMat) chose its cut and starting positions, from which r²SCAN relaxed it. A reconstruction may have been missed, and no other thickness was tried."], "structure": {"cell": {"a": 5.606, "c": 6.048}, "sites": [["Ca", "2d", "1/3", "2/3", 0.1348], ["Zn", "6i", 0.1762, 0.8238, 0.6563], ["Ga", "1a", 0, 0, 0]], "relaxed_in": "r²SCAN", "starting_structure": "a calculated one from the Alexandria database", "slab": {"atoms": 27, "thickness_A": 11.4, "surface_cell": {"a": 5.61, "b": 8.25, "gamma": 70.1}}}, "values": {"surface_energy_J_per_m2": 0.99, "work_function_eV": 2.62, "tensile_surface_stress_averaged_over_directions_N_per_m": 0.7, "outer_atoms_move_out_from_slab_middle_A": {"Ca": -0.15}}, "ground_state": {"method": "r²SCAN", "program": "dft", "energy_above_hull_meV_per_atom": 63, "magnetic_order": "none"}, "notes_on_the_results": {"notes": ["Another cut of this face gives 0.96 J/m²."]}, "run_times": {"this_property": ["The learned potential PET-OMat, first guess at the structure, which DFT may not use (9 atoms): 10 s on 4 vCPUs (AMD EPYC).", "The learned potential PET-OMat, screening and relaxations of candidate slabs, 3 runs (at most 112 atoms): from 51 s (1 face) to 5.0 min (13 faces) on 16 vCPUs, summing to 6.9 min.", "r²SCAN relaxation in a fixed cell, 4 runs (cell with vacuum): from 34 s (27 atoms, 49 k-points, 5 steps) to 84 s (54 atoms, 28 k-points, 6 steps) on 16 vCPUs, summing to 3.9 min.", "r²SCAN single point, 7 runs: from 19 s (27 atoms, 90 k-points, cell with vacuum) to 3.0 min (54 atoms, 60 k-points, cell with vacuum) on 16 vCPUs, summing to 8.3 min.", "Together these used 5.1 vCPU-hours.", "These runs were for 4 cuts of its faces together."]}}